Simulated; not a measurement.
{"formula": "BiSb3Te6", "space_group": "Cm", "property": "point defect", "of": {"defect": "Bi on Sb's site", "site": ["Sb", "2a", 0.6881, 0, 0.8981]}, "method": {"name": "r²SCAN+rVV10 supercell at one k-point, searched from several starting structures in PBEsol, corrected for its size, and set against HSE06's band edges", "program": "VASP 6.6.1, with our DFT code for the band edges and the permittivity, and pydefect 0.10.1 for the correction", "known_error": "This sort of defect wasn't checked systematically, but donors' levels deeper than 0.1 eV were 0.4 eV from measured ones on average, and anion vacancies' 0.6 eV; formation energies were 0.5 eV off for Schottky and Frenkel pairs, nearly all in halides, and a like calculation of neutral oxygen vacancies was 0.8 eV off."}, "notes": ["An electron that might trap itself beside it wasn't sought. Only the nearest neighbours are listed, so longer bonds may be left out.", "The remaining notes are on the crystal's structure and ground state.", "The ground state's two gaps alone don't show whether spin–orbit coupling has inverted the bands.", "Without spin–orbit coupling, the gap in r²SCAN+rVV10 of a compound of Pb, Bi or Po can be far wider than the real one, as it is in PbTe and Bi₂Te₃.", "With spin–orbit coupling a gap in r²SCAN+rVV10 is usually too narrow, unless the bands are inverted, so it needn't be nearer the real one than the gap without."], "caution": "Some of these results are doubtful; see the notes after them.", "values": {"host_band_gap_eV": 0.52, "stable_charges": [0], "transition_levels": [], "formation_energy_with_fermi_level_at_valence_band_top_eV": {"0": -0.02}, "formation_energy_with_fermi_level_in_mid_gap_eV": -0.02, "growth_for_these_energies": {"favours_the_defect": "most", "chemical_potentials_from_elements_at_0_K_eV": {"Bi": -0.67, "Sb": -0.33}, "in_equilibrium_with": ["solid Bi₂Te₃ from the Materials Project"]}, "opposite_growth": {"chemical_potentials_from_elements_at_0_K_eV": {"Bi": -0.39, "Sb": 0.0}, "in_equilibrium_with": ["solid Sb₂Te₃ from the Materials Project"], "adds_to_formation_energy_eV": 0.05}}, "structure": {"cell": {"a": 20.88, "b": 4.313, "c": 7.473, "beta": 96.87}, "sites": [["Bi", "2a", 0, 0, 0], ["Sb", "2a", 0.1931, 0, 0.3981], ["Sb", "2a", 0.4961, 0, 0.5022], ["Sb", "2a", 0.6881, 0, 0.8981], ["Te", "2a", 0.095, 0, 0.6962], ["Te", "2a", 0.2715, 0, 0.0896], ["Te", "2a", 0.4147, 0, 0.7988], ["Te", "2a", 0.5965, 0, 0.2028], ["Te", "2a", 0.7718, 0, 0.5937], ["Te", "2a", 0.9153, 0, 0.3132]], "relaxed_in": "r²SCAN+rVV10", "starting_structure": "a calculated one from the Alexandria database"}, "ground_state": {"method": "r²SCAN+rVV10", "program": "our DFT code", "energy_above_hull_meV_per_atom": 0, "magnetic_order": "none"}, "notes_on_the_results": {"notes": ["Charges from +2 to −2 were calculated, in a supercell of 50 atoms whose images lie 11.4 Å apart. There, at one mean-value k-point, away from Γ, VASP relaxed 15 defect structures with PBEsol, and then, with r²SCAN+rVV10, the best at each charge that the defect held. A relaxation stops, often at its first step in the second functional, once it is predicted to gain under 4 meV more in the first or 8 meV in the second, and that gain is counted. One that runs out of steps may have up to 50 meV left. The size correction (after Kumagai and Oba) uses a static permittivity of 24 to 196 by axis, from our DFT code's perturbation theory with r²SCAN. That functional gives this crystal a direct gap of only 0.38 eV, so the permittivity is a rough one, from a coarse k-mesh that avoids the points of high symmetry. Of three sites it is on the one that is lowest at a charge of 0, by 0.01 and 0.01 eV in PBEsol. Its other charges were started only there, and on another site its levels may differ.", "Aligned by the mean electrostatic potential, HSE06's valence-band top lies 0.12 eV below r²SCAN+rVV10's, and its conduction-band bottom 0.04 eV above r²SCAN+rVV10's, whose gap is 0.35 eV with the supercell's settings. These values leave out spin–orbit coupling, which narrows the ground state's gap by 0.29 eV. Unless it is said below, a deep level stays put while those edges move, so its depth changes by that edge's shift.", "The defect is neutral at every Fermi level, with no level in the gap.", "At a charge of 0, it has 6 Te at 3.10 to 3.23 Å, where Sb had 6 Te at 3.02 to 3.16 Å.", "When neutral it costs about nothing, so it mixes freely with the host."]}, "run_times": {"this_property": ["Our DFT code, r²SCAN single point, 2 runs (10 atoms): 8 s (36 k-points) and 26 s (135 k-points) on 4 vCPUs (AMD EPYC).", "Our DFT code, r²SCAN single point with band energies (10 atoms, 80 k-points, bands at 130 k-points): 25 s on 16 vCPUs (AMD EPYC).", "Our DFT code, r²SCAN single point with band energies, 3 runs (10 atoms): from 19 s (64 k-points, bands at 4 k-points) to 23 s (80 k-points, bands at 5 k-points) on 4 vCPUs (AMD EPYC), summing to 63 s.", "Our DFT code, HSE06 single point with band energies (10 atoms, 64 k-points, bands at 6 k-points): 6.8 min on 16 vCPUs (AMD EPYC).", "Our DFT code, r²SCAN DFPT permittivity and Born charges with their ground state (10 atoms, 25 k-points): 2.1 min on 16 vCPUs (AMD EPYC).", "Our DFT code, r²SCAN DFPT Γ-point phonons with their ground state (10 atoms, 25 k-points): 9.8 min on 16 vCPUs (AMD EPYC).", "pydefect, finite-size charge corrections, 12 runs: 2 to 4 s each on 4 vCPUs (Intel Xeon), summing to 30 s.", "Its runs, timed or not, include those on the perfect crystal, and any on an element, but not those behind its hull of competing phases."]}}